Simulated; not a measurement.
{"formula": "LiPmGeO4", "space_group": "Pbcn", "property": "refractive index and optical absorption", "method": {"name": "r²SCAN by independent particles, moved to HSE06's gap, without excitons, local fields, phonons or spin–orbit coupling", "program": "our DFT code", "known_error": "We have no test with 4f electrons held in the core, and in our tests on 54 other crystals with direct gaps over 1.2 eV, it missed the refractive index measured below the gap by 3% on average."}, "notes": ["The 4f electrons of Pm are held in the core, so every transition from or to them is missing, and the real crystal can absorb light below these onsets.", "The onsets share the error of HSE06's gap. In our tests on 19 crystals other than halides to which it gave over 6 eV, HSE06 missed the measured gap, mostly an edge of absorption, by 0.65 eV on average, and was usually too narrow.", "The remaining notes are on the crystal's structure and ground state.", "Pm is calculated as trivalent, with its 4f electrons held in the core, so their moment and levels are left out. Its PAW file is pslibrary's, regenerated with an added f projector that was set by agreement with VASP.", "The gap in r²SCAN is usually too narrow, but the 4f levels that are left out, above all Pr's and Tb's, can really lie inside a wide gap, and make the real one narrower still."], "values": {"refractive_index_at_long_wavelengths": 1.86, "electronic_permittivity": 3.47, "refractive_index_at_589_nm": 1.89, "birefringence_at_long_wavelengths": 0.007, "birefringence_at_589_nm": 0.008, "abbe_number": 51, "onset_of_direct_absorption_at_1_per_μm_eV": 6.18, "onset_above_band_gap_eV": 0.07, "onset_of_direct_absorption_at_10_per_μm_eV": 6.73, "direct_absorption_at_589_nm_per_μm": 0, "efficiency_of_an_ideal_solar_cell_0.5_μm_thick_by_direct_absorption_percent": 0.0}, "structure": {"cell": {"a": 5.088, "b": 11.85, "c": 5.375}, "sites": [["Li", "4c", 0, 0.2334, 0.25], ["Pm", "4c", 0, 0.8869, 0.25], ["Ge", "4c", 0, 0.6102, 0.25], ["O", "8d", 0.1765, 0.2972, 0.5469], ["O", "8d", 0.2495, 0.0424, 0.4158]], "relaxed_in": "r²SCAN", "starting_structure": "a guess, made by putting other elements into another crystal's structure, and relaxing or resizing it with learned potentials"}, "ground_state": {"method": "r²SCAN", "program": "our DFT code", "energy_above_hull_meV_per_atom": 0, "magnetic_order_without_4f_moments": "none"}, "notes_on_the_results": {"notes": ["Every transition is moved up by 1.08 eV, which makes the least direct gap 6.12 eV, as in HSE06. That is also its band gap.", "The transition across r²SCAN's least direct gap, at Γ, is weak: its Kane energy 2|p|²/m is 0.94 eV, as a mean over polarisations (2.8 along a, 0.00 along b and 0.00 along c). The first transition at that point whose mean Kane energy is 1 eV or more lies 0.04 eV higher.", "Some polarisation reaches 1 per μm at 6.14 eV, and at 6.38 eV all of them do, a spread of 0.24 eV. By axis, it is first reached at 6.14 eV along a, 6.38 eV along b and 6.17 eV along c.", "Up to 13 eV, the mean ε₂, smoothed by 0.1 eV, has a peak of 5.3 at 9.8 eV."]}, "run_times": {"this_property": ["Our DFT code, HSE06 single point with band energies (28 atoms, 18 k-points, bands at 6 k-points): 4.1 min on 16 vCPUs (Intel Xeon).", "Our DFT code, r²SCAN single point with independent-particle optics (28 atoms, 60 k-points, 30-point k-mesh for the optics, 199 bands, k·p interpolation between the k-points): 2.7 min on 4 vCPUs (Intel Xeon).", "Our DFT code, r²SCAN single point with independent-particle optics (28 atoms, 60 k-points, 1 k-point for the optics, 69 empty bands): 46 s on 4 vCPUs (Intel Xeon).", "Together these used 80 vCPU-minutes."]}}